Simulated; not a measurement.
{"formula": "CaHf(BO3)2", "space_group": "R-3", "property": "refractive index and optical absorption", "method": {"name": "r²SCAN by independent particles, moved to HSE06's gap, without excitons, local fields, phonons or spin–orbit coupling", "program": "dft", "known_error": "In our tests on 54 crystals with direct gaps over 1.2 eV, it missed the refractive index measured below the gap by 3% on average, while Abbe numbers were about a quarter too high, and absorption near the edge was often only half the measured."}, "notes": ["The onsets share the error of HSE06's gap. In our tests on 19 crystals other than halides to which it gave over 6 eV, HSE06 missed the measured gap, mostly an edge of absorption, by 0.65 eV on average, and was usually too narrow.", "Coordinates of k are in the reciprocal axes of the conventional cell.", "The remaining notes are on the crystal's structure and ground state.", "The gap in r²SCAN is typically 20 to 30% too narrow, by our tests."], "structure": {"cell": {"a": 4.924, "c": 16.055}, "sites": [["Ca", "3a", 0, 0, 0], ["Hf", "3b", 0, 0, 0.5], ["B", "6c", 0, 0, 0.243], ["O", "18f", 0.0381, 0.4064, 0.9102]], "relaxed_in": "r²SCAN", "starting_structure": "a calculated one, made by putting other elements into a structure from the Materials Project or the Crystallography Open Database and relaxing it with the learned potential PET-OMat"}, "values": {"refractive_index_at_long_wavelengths": 1.75, "electronic_permittivity": 3.08, "refractive_index_at_589_nm": 1.77, "refractive_index_at_589_nm_by_polarisation": {"across c": 1.8, "along c": 1.73}, "birefringence_at_long_wavelengths": 0.068, "birefringence_at_589_nm": 0.071, "abbe_number": 61, "onset_of_direct_absorption_at_1_per_μm_eV": 7.04, "onset_above_band_gap_eV": 0.06, "onset_of_direct_absorption_at_10_per_μm_eV": 7.62, "direct_absorption_at_589_nm_per_μm": 0, "efficiency_of_an_ideal_solar_cell_0.5_μm_thick_by_direct_absorption_percent": 0.0}, "ground_state": {"method": "r²SCAN", "program": "dft", "energy_above_hull_meV_per_atom": 0, "magnetic_order": "none"}, "notes_on_the_results": {"notes": ["Every transition is moved up by 1.27 eV, which makes the least direct gap 6.99 eV, as in HSE06. That is also its band gap.", "The transition across r²SCAN's least direct gap, at the zone-boundary point k = (0, 0.5, 1), is weak: its Kane energy 2|p|²/m is 0.24 eV, as a mean over polarisations (0.13 across c and 0.45 along c). The first transition at that point whose mean Kane energy is 1 eV or more lies 1.68 eV higher.", "Some polarisation reaches 1 per μm at 7.00 eV, and at 7.16 eV all of them do, a spread of 0.15 eV. By axis, it is first reached at 7.16 eV across c and 7.00 eV along c.", "Up to 14 eV, the mean ε₂, smoothed, has peaks of 2.9 at 8.0 eV, 4.2 at 8.7 eV, 3.3 at 10.2 eV and 3.6 at 11.7 eV."]}, "run_times": {"this_property": ["HSE06 single point with band energies (10 atoms, 4×4×4 k-mesh, bands at 1 k-point): 7 s on 16 vCPUs (AMD EPYC).", "r²SCAN single point with independent-particle optics, 2 runs (10 atoms, 196 k-points): 6 s (1 k-point for the optics, 30 empty bands) and 65 s (39 empty bands) on 4 vCPUs (AMD EPYC 9R45).", "Together these used 6.6 vCPU-minutes."]}}